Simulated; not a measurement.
{"formula": "Ga2O3", "space_group": "R-3c", "property": "a dopant's or impurity's charge states, levels and formation energy", "of": {"defect": "In on Ga's site"}, "series": ["Guests on Ga's site in Ga2O3 (R-3c)", "In on Ga's site in different crystals"], "results": {"r²SCAN": {"method": {"name": "r²SCAN supercell at one k-point, searched from several starting structures in PBEsol, corrected for its size, and set against HSE06's band edges, with the energies of the states that are stable or nearly so from a larger supercell of 190 atoms", "program": "VASP 6.6.1 for the supercells and the alignment of the band edges, and our DFT code for the host's permittivities, gap in HSE06 and competing phases, with our own scripts for the search, the relaxations and the size correction", "known_error": "As it's run here, against 16 measured levels of s and p elements on a site (12 in Si or Ge), this method was 0.09 eV off on average, or 7% of the gap (34% at worst), where guessing mid-gap is 31% off. That passed our mark. It gave no value for 2 more. The tests of the method as it's run here weren't blind: the calculation, and our rules for which values count, were refined after results on those cases had been seen, though nothing was fitted to them. Formation energies were checked only for 8 interstitial 3d metals in Si, and were 0.43 eV (16%) from measured ones on average, and mostly too low.", "formation_energies": "They are VASP's, all lowered by 0.08 eV, which is our DFT code's difference from it on single points at a charge of 0, each with its own elements. That is because VASP's PAW files here are lighter."}, "values": {"host_band_gap_in_HSE06_eV": 4.64, "stable_charges": [0], "transition_levels": [], "formation_energy_with_fermi_level_at_valence_band_top_eV": {"0": 0.65}, "formation_energy_with_fermi_level_in_mid_gap_eV": 0.65, "growth_for_these_energies": {"favours_the_defect": "most", "chemical_potentials_from_elements_at_0_K_eV": {"In": -3.04, "Ga": -3.53}, "in_equilibrium_with": ["solid InGaO₃ from the Materials Project"]}}, "bader_charges": {"method": "Bader's partition of r²SCAN's density in our DFT code, on VASP's structures and spins, in units of e. They are usually much smaller than formal charges.", "by_the_cell's_charge": {"0": {"guest": 1.99, "atom_that_it_replaces": 2.01, "nearest_neighbours": [{"element": "O", "count": 6, "mean_charge": -1.33, "in_the_perfect_crystal": -1.34}]}}}, "second_code": {"method": "Our DFT code repeated the stable states in r²SCAN as single points on VASP's structures and spins, with its own PAW files and its own energies of the elements. It then searched each for a lower electronic state, with the spin free and the atoms held. The structures, the band edges, any change in a larger supercell and any hydrogen-like estimate are taken from the first calculation, so those aren't checked. For a localised carrier only the closed shell at its structure was repeated, since its energy is taken from that.", "formation_energy_from_the_elements_in_mid_gap": {"VASP_eV": 1.22, "dft_eV": 1.14, "difference_as_percent": -6.7}, "search_by_charge": {"0": "It found no state more than 0.05 eV lower."}}}, "HSE06": {"method": {"name": "HSE06 supercell at one k-point, with the atoms relaxed from where r²SCAN left them after a search in PBEsol, and corrected for its size, with r²SCAN's changes of energy in a larger supercell of 190 atoms", "program": "Our DFT code, after the semilocal runs in VASP 6.6.1, with our own scripts for the search, the relaxations and the size correction", "known_error": "As it's run here, against 18 measured levels of s and p elements on a site (13 in Si or Ge), this method was 0.08 eV off on average, or 9% of the gap (36% at worst), and mostly too high, where guessing mid-gap is 32% off. That passed our mark. The tests of the method as it's run here weren't blind: the calculation, and our rules for which values count, were refined after results on those cases had been seen, though nothing was fitted to them."}, "values": {"host_band_gap_eV": 4.64, "stable_charges": null, "transition_levels": [{"charges": "+1/0", "above_valence_band_eV": null, "below_conduction_band_eV": null}]}}, "DD-RSH-CAM": {"method": {"name": "DD-RSH-CAM supercell at one k-point, with the atoms relaxed from where r²SCAN left them after a search in PBEsol, and corrected for its size, with r²SCAN's changes of energy in a larger supercell of 190 atoms", "program": "Our DFT code, after the semilocal runs in VASP 6.6.1, with our own scripts for the search, the relaxations and the size correction", "known_error": "As it's run here, against 16 measured levels of s and p elements on a site (13 in Si or Ge), this method was 0.10 eV off on average, or 10% of the gap (42% at worst), and mostly too high, where guessing mid-gap is 31% off. That passed our mark. It gave no value for 2 more. The tests of the method as it's run here weren't blind: the calculation, and our rules for which values count, were refined after results on those cases had been seen, though nothing was fitted to them."}, "values": {"host_band_gap_eV": 5.89, "stable_charges": null, "transition_levels": [{"charges": "+1/0", "above_valence_band_eV": null, "below_conduction_band_eV": null}]}}}, "formation_energy_from_the_elements_in_mid_gap": {"about": "The guest comes from its element at 0 K, and any atom that it replaces returns to its own, so no compound limits their chemical potentials. The Fermi level is in the middle of HSE06's gap, and each method has its own lowest charge there. The elements have r²SCAN's structures and magnetic orders in each method, but for weak moments and moves worth under 0.05 eV, and any change that r²SCAN found in a larger supercell is added in each. Unless it's noted otherwise, the r²SCAN and rev-vdW-DF2 values are VASP's, shifted by our DFT code's difference from it on single points in r²SCAN. The HSE06 value comes from the same code and supercells as its levels, with no dispersion forces. The rev-vdW-DF2 value comes from single points in VASP on r²SCAN's structures and spins, at each charge within 0.5 eV of the lowest in r²SCAN. HSE06's and rev-vdW-DF2's formation energies haven't been checked against measurements.", "r²SCAN": {"program": "VASP, shifted towards our DFT code", "charge": 0, "energy_eV": 1.14}, "HSE06": {"program": "our DFT code", "charge": 0}, "rev-vdW-DF2": {"program": "VASP, shifted towards our DFT code", "charge": 0, "energy_eV": 1.41}}, "explaining_quantities": {"about": "These are for the first supercell, and the charges that came out stable, except those whose energy is only an estimate. Each functional relaxes from the last one's structure, and stops once it's predicted to gain under 8 meV more (16 in r²SCAN, after its first step), so distances may be a few hundredths of an Å off its own minimum, or still the last one's. One k-point can split bonds that should be equal, by as much as 6% for a soft centre in a narrow gap, and so a splitting of that size doesn't show a real distortion. A guest's move off its site may be false too. Orbitals are Kohn–Sham ones at the supercell's one k-point, which misses the band edges, and count from that functional's own valence-band top with no correction for the cell's charge, so they aren't transition levels. The nearest atoms needn't all be bonded.", "host_band_edges_on_r²SCAN's_structure_with_the_mean_potentials_aligned": {"r²SCAN": {"valence_band_top_eV": 0.0, "conduction_band_bottom_eV": 3.54}, "HSE06": {"valence_band_top_eV": -0.8, "conduction_band_bottom_eV": 3.83}}, "host_static_permittivity_in_r²SCAN_principal_values": [12.3, 12.3, 18.1], "r²SCAN": {"moments_and_shares": "within VASP's atomic spheres", "nearest_atoms_of_the_replaced_atom_Å": {"O": [1.93, 1.93, 1.93, 2.07, 2.07, 2.07]}, "by_charge": {"+1": {"is_settled": false, "nearest_atoms_Å": {"O": [2.03, 2.04, 2.04, 2.16, 2.21, 2.34]}, "guest_off_its_site_Å": 0.13, "largest_move_of_a_host_atom_Å": 0.2, "percent_of_the_trapped_carrier_on_the_guest": 2}, "0": {"nearest_atoms_Å": {"O": [2.04, 2.04, 2.05, 2.2, 2.2, 2.2]}, "guest_off_its_site_Å": 0.08, "largest_move_of_a_host_atom_Å": 0.16, "the_cell's_moment_μB": 0, "highest_filled_orbital": {"eV": -0.03, "percent_on_the_guest": 3}, "lowest_empty_orbital": {"eV": 4.71, "percent_on_the_guest": 2}}}}, "HSE06": {"moments_and_shares": "Hirshfeld's and Voronoi's, in our DFT code", "nearest_atoms_of_the_replaced_atom_Å": {"O": [1.93, 1.93, 1.93, 2.07, 2.07, 2.07]}, "by_charge": {"+2": {"is_settled": false, "nearest_atoms_Å": {"O": [1.97, 2.04, 2.06, 2.1, 2.28, 2.29]}, "guest_off_its_site_Å": 0.28, "largest_move_of_a_host_atom_Å": 0.97, "the_cell's_moment_μB": 0, "highest_filled_orbital": {"eV": -0.11, "percent_on_the_guest": 0}, "lowest_empty_orbital": {"eV": 5.13, "percent_on_the_guest": 3}}, "+1": {"is_settled": false, "nearest_atoms_Å": {"O": [2.05, 2.05, 2.1, 2.19, 2.19, 2.22]}, "guest_off_its_site_Å": 0.09, "largest_move_of_a_host_atom_Å": 0.28, "the_cell's_moment_μB": 1, "moment_on_the_guest_μB": 0.0, "highest_filled_orbital": {"eV": -0.08, "percent_on_the_guest": 1}, "lowest_empty_orbital": {"eV": 1.63, "percent_on_the_guest": 0}}, "0": {"is_settled": false, "nearest_atoms_Å": {"O": [2.05, 2.05, 2.05, 2.2, 2.2, 2.2]}, "guest_off_its_site_Å": 0.08, "largest_move_of_a_host_atom_Å": 0.16, "the_cell's_moment_μB": 0, "highest_filled_orbital": {"eV": -0.04, "percent_on_the_guest": 2}, "lowest_empty_orbital": {"eV": 5.83, "percent_on_the_guest": 2}}}}, "DD-RSH-CAM": {"moments_and_shares": "Hirshfeld's and Voronoi's, in our DFT code", "nearest_atoms_of_the_replaced_atom_Å": {"O": [1.93, 1.93, 1.93, 2.07, 2.07, 2.07]}, "by_charge": {"+2": {"is_settled": false, "nearest_atoms_Å": {"O": [1.97, 2.05, 2.05, 2.08, 2.28, 2.28]}, "guest_off_its_site_Å": 0.27, "largest_move_of_a_host_atom_Å": 0.97, "the_cell's_moment_μB": 0, "highest_filled_orbital": {"eV": -0.12, "percent_on_the_guest": 0}, "lowest_empty_orbital": {"eV": 6.62, "percent_on_the_guest": 4}}, "+1": {"is_settled": false, "nearest_atoms_Å": {"O": [2.04, 2.05, 2.11, 2.19, 2.19, 2.2]}, "guest_off_its_site_Å": 0.08, "largest_move_of_a_host_atom_Å": 0.26, "the_cell's_moment_μB": 1, "moment_on_the_guest_μB": 0.0, "highest_filled_orbital": {"eV": -0.09, "percent_on_the_guest": 1}, "lowest_empty_orbital": {"eV": 3.81, "percent_on_the_guest": 0}}, "0": {"is_settled": false, "nearest_atoms_Å": {"O": [2.05, 2.05, 2.05, 2.2, 2.2, 2.2]}, "guest_off_its_site_Å": 0.08, "largest_move_of_a_host_atom_Å": 0.16, "the_cell's_moment_μB": 0, "highest_filled_orbital": {"eV": -0.04, "percent_on_the_guest": 2}, "lowest_empty_orbital": {"eV": 7.14, "percent_on_the_guest": 2}}}}}, "structure": {"host": {"relaxed_in": "r²SCAN", "relaxed_by": "our DFT code", "cell": {"a": 4.986, "c": 13.444}, "sites": [["Ga", "12c", 0, 0, 0.1446], ["O", "18e", 0.3036, 0, 0.25]], "starting_structure": "a measured one from the Crystallography Open Database"}, "defect_in_r²SCAN": {"supercell_vectors_Å": [[-4.986, -8.635, 0.0], [-9.971, 0.0, 0.0], [-4.986, -2.878, -8.962]], "the_16_nearest_atoms_from_the_guest_by_charge_Å": {"+1, not settled": [["O", -1.88, 0.11, -0.77], ["O", 0.89, -1.69, -0.7], ["O", 1.12, 1.54, -0.74], ["O", -0.76, 1.27, 1.57], ["O", -0.69, -1.37, 1.59], ["O", 1.74, 0.02, 1.55], ["Ga", -2.51, 1.43, 0.7], ["Ga", -0.05, -0.08, 3.0], ["Ga", 0.07, -2.95, 0.72], ["Ga", 2.65, 1.53, 0.64], ["O", -1.68, 2.71, -0.71], ["Ga", 0.04, 2.89, -1.57], ["O", -1.45, -2.88, -0.7], ["Ga", -2.49, -1.5, -1.58], ["O", 3.28, 0.1, -0.69], ["Ga", 2.58, -1.49, -1.56]], "0": [["O", 1.06, 1.57, -0.77], ["O", 0.83, -1.7, -0.77], ["O", -1.89, 0.13, -0.77], ["O", 1.56, 0.04, 1.55], ["O", -0.81, 1.33, 1.55], ["O", -0.75, -1.37, 1.55], ["Ga", 0.0, 0.0, 2.92], ["Ga", 2.52, 1.47, 0.68], ["Ga", 0.01, -2.92, 0.68], ["Ga", -2.53, 1.45, 0.68], ["Ga", 2.53, -1.46, -1.59], ["O", 3.24, 0.13, -0.74], ["Ga", -0.01, 2.92, -1.59], ["O", -1.51, -2.87, -0.74], ["O", -1.73, 2.74, -0.74], ["Ga", -2.53, -1.46, -1.59]]}}}, "notes": {"on all the methods": ["Charges from +2 to −2 were calculated, in a supercell of 80 atoms whose images lie 10.0 Å apart. There, at one mean-value k-point, away from Γ, VASP relaxed 43 defect structures with PBEsol, and then, with r²SCAN, the best at each charge that the defect held. A relaxation stops, often at its first step in the second functional, once it is predicted to gain under 4 meV more in the first or 8 meV in the second (16 after its first step), and that gain is counted. One that runs out of steps may have up to 50 meV left. The size correction (after Kumagai and Oba) uses a static permittivity of 12.3 to 18.1 by axis. Of the structures in PBEsol, 16 began from random distortions, at charges of +2 and 0, and ten of these came to no usable end. Where PBEsol left other forms near the best there, the lowest few were relaxed in r²SCAN too. That stage found no clearly lower state that is counted.", "An electron that might trap itself beside it wasn't sought.", "Only the nearest neighbours are listed, so longer bonds may be left out.", "Every value leaves out spin–orbit coupling, which in r²SCAN hardly changes the host's gap.", "The host was relaxed with its symmetry kept. On a coarser k-mesh that both codes took, VASP's gap with the supercell's PAW files differs from our DFT code's in HSE06 by −0.019 eV (−0.4%), and in DD-RSH-CAM by −0.041 eV (−0.7%). The conduction-band bottom is set by our DFT code's gap, so depths below it from VASP's cells would change by as much against VASP's own.", "DD-RSH-CAM's share of exact exchange comes from the electronic permittivity in r²SCAN, and wasn't made self-consistent. Fitted to the screening in the random-phase approximation on r²SCAN's bands, its inverse range is 1.53 Å⁻¹.", "The search can still miss a lower structure. In 91 settled defects of a random sample, twelve further random starting structures at each charge that they held lowered the least energy at some Fermi level by over 0.1 eV in 11, in r²SCAN's first supercell. The median of those falls was 0.4 eV (17% of the gap), and the largest 1.9 eV. Counting unstable charges too, 27 of 424 states fell by over 0.1 eV. This record's values include no such further random structures.", "To scale any error here, 0.1 eV is 2.2% of this crystal's gap in HSE06. The tests and other runs of ours that the methods' notes cite mostly used earlier builds of the programs."], "on r²SCAN": ["Aligned by the mean electrostatic potential, HSE06's valence-band top lies 0.80 eV below r²SCAN's, and its conduction-band bottom 0.29 eV above r²SCAN's, whose gap is 3.54 eV with the supercell's settings. Unless it is said below, a deep level stays put while those edges move, so its depth changes by that edge's shift.", "With r²SCAN, VASP also relaxed the states that are stable or nearly so in a larger supercell, of 190 atoms whose images lie 13.3 Å apart, and corrected them likewise. That changed their energies by +0.06 eV at +2, 0.00 eV at +1 with the hole trapped and −0.03 eV at 0. The results include those changes, while the structures and the relaxation that follows a capture are the first cell's. Any other charge takes the change of the nearest one that was repeated without a trapped carrier. Counting from the valence-band top, the first cell alone gave (+1/0) at 0.60 eV. Not all of that is settled.", "At a charge of 0, it has 6 O at 2.04 to 2.20 Å, where Ga had 6 O at 1.93 to 2.07 Å. At a charge of +1 the defect has the localised hole. 66% of its orbital is on one O, with 9% on another O nearby. The first O's 3 bonds to Ga, of 1.91 to 2.08 Å, lengthen by between 0.05 and 0.23 Å, and its bond to In, of 2.20 Å, lengthens by 0.13 Å.", "At a charge of +2 it or the atoms near it can rearrange, but the best such structure that was found misses being stable by 0.38 eV where it comes nearest: it has 6 O at 1.96 to 2.30 Å, where Ga had 6 O at 1.93 to 2.07 Å, and lies 0.3 Å off the site, and one O atom has moved 1.0 Å off its site, and two O have formed a bond of 1.53 Å.", "The following capture's numbers are only for information, and aren't settled, since the energy of one of its two charges isn't. At a charge of +1 the defect can capture an electron from the conduction-band bottom, which frees 4.07 eV. The atoms then move, by 2.4 amu^½ Å in mass-weighted distance, and give 1.13 eV to phonons, so the emission peaks at 2.93 eV. Of that relaxation, 0.35 eV is the correction for the cell's size, mostly for the ions' polarisation beyond it. The motion and its forces are only those within the cell. By the forces that set off that motion, the phonons' mean energy is 52 meV, and so the Huang–Rhys factor is 22. That makes the band 0.57 eV wide at half its height in the cold, and 0.65 eV at 300 K. The two states' parabolas cross 1.9 eV up, which is the classical barrier to capture without light. Any error in HSE06's gap passes into these energies.", "A hole traps itself beside it by 0.57 eV, and in the perfect crystal by 0.56 eV, so the defect hardly binds it, and the energy and levels at a charge of +1 aren't counted.", "These numbers aren't settled, and are only for information. With the Fermi level at the valence-band top, the formation energy came out at 0.46 eV at a charge of +2 and 0.08 eV at +1. A localised carrier's energy is from an orbital of the distorted cell without it, and moves with its band edge from r²SCAN to HSE06. Counted from the valence-band top, the runs put the level (+1/0) at 0.57 eV.", "O₂ is taken as no richer than at 1000 K and 1 bar, and all else is at 0 K.", "HSE06 often makes so wide a gap too narrow, by a few tenths of an eV or, in the widest, by over 2 eV, so levels may lie further from one edge or both than is given, and one just inside the true gap may be missed. The edges' error also passes into the formation energies of charged states, and of those with a shallow or localised carrier.", "The chemical potentials rest on energies at 0 K in r²SCAN, by our DFT code, of the elements, the host and any competing phases, each relaxed within its symmetry and searched for lower magnetic states in small cells. Those phases were picked from lists of known and predicted crystals by earlier calculations and learned potentials' estimates, so one may have been missed. Unmeasured cells that seem to be only the host with a little of the guest weren't counted.", "The formation energy depends only on the difference between the two chemical potentials, and other pairs may give the same."], "on HSE06": ["Our DFT code then relaxed the perfect cell and four of the defect's structures in HSE06, on the same lattice. The perfect cell's atoms hardly moved. The valence-band top and the gap of 4.64 eV are HSE06's by our DFT code for the crystal's own cell, whose atoms were relaxed likewise, but on a k-mesh and with its symmetry kept. That hardly changed the gap.", "The study in r²SCAN has these doubts. A hole traps itself beside it by 0.57 eV, and in the perfect crystal by 0.56 eV, so the defect hardly binds it, and the energy and levels at a charge of +1 aren't counted. The hybrid started only from its structures, so a level beside a charge of +1 isn't settled here either.", "At a charge of +2, some of the holes are in a bond between the host's own O atoms. In HSE06 the lowest such bond that we found in the perfect crystal, calculated likewise, has its own level (+2/0) 0.39 eV above the valence-band top. The defect's state in HSE06 lies 0.38 eV higher than it would with such holes in such bonds far away, so they are taken as the host's, and that method counts no charge from +2 up. Whether a charge more positive than +1 is stable isn't known.", "At each structure's end our DFT code searched for a lower electronic state, with the net spin free. The atoms were held in that search, so it can miss a state that is lower only once they have moved. For the states that count it found none more than 0.03 eV lower.", "With r²SCAN, VASP also relaxed the states that are stable or nearly so in a larger supercell, of 190 atoms whose images lie 13.3 Å apart, and corrected them likewise. That changed their energies by +0.06 eV at +2, 0.00 eV at +1 and −0.03 eV at 0. HSE06 wasn't run in that cell, and its energies at those charges are given the same changes. Any other charge takes the change of the nearest one that was repeated without a trapped carrier. Where its own hole is spread and not trapped, that state takes the change of the one without it.", "As the Fermi level rises through the gap, the defect's charge seems to go from +2 to +1, then 0. (+2/+1) isn't settled, and came out 0.08 eV above the valence-band top and 4.56 eV below the conduction-band bottom. (+1/0) isn't settled, and came out 0.31 eV above the valence-band top and 4.32 eV below the conduction-band bottom. No negative state was found to be stable in the gap.", "Counting from the valence-band top, the study from r²SCAN's energies, in the same gap, has (+1/0) at 0.57 eV. That study's energy at a charge of +1 isn't plain r²SCAN's, whose self-interaction tends to spread a carrier. The trapped hole's energy is taken from its orbital, as calculated in the same structure without that carrier. Not all of that study's levels are settled.", "At a charge of 0, it has 6 O at 2.05 to 2.20 Å, where Ga had 6 O at 1.93 to 2.07 Å. At a charge of +1, with one unpaired electron and 70% of the atoms' spin on one O, it has 6 O at 2.05 to 2.22 Å, where Ga had 6 O at 1.93 to 2.07 Å. At a charge of +2, it has 6 O at 1.97 to 2.29 Å, where Ga had 6 O at 1.93 to 2.07 Å, and lies 0.3 Å off the site, and one O atom has moved 1.0 Å off its site, and two O have formed a bond of 1.48 Å.", "The defect's own relaxation in HSE06 gained 0.06 eV at +2, 0.29 eV at +1 and 0.01 eV at 0. With self-interaction taken out, the study in r²SCAN traps a hole 0.57 eV from the valence-band top, at a charge of +1. Methods can differ by half an eV or more on such a carrier, even on one structure.", "The following capture's numbers are only for information, and aren't settled, since its level isn't. At a charge of +1 the defect can capture an electron from the conduction-band bottom, which frees 4.32 eV. Of that relaxation, 0.31 eV is the correction for the cell's size, mostly for the ions' polarisation beyond it. The motion and its forces are only those within the cell. By the forces that set off that motion, the phonons' mean energy is 52 meV, and so the Huang–Rhys factor is 26. That makes the band 0.62 eV wide at half its height in the cold, and 0.71 eV at 300 K. The two states' parabolas cross 1.7 eV up, which is the classical barrier to capture without light. Any error in HSE06's gap passes into these energies.", "That near the valence-band top, and at so high a charge, (+2/+1) may not lie in the gap at all, given the error of the correction for the cell's size.", "HSE06 often makes so wide a gap too narrow, by a few tenths of an eV or, in the widest, by over 2 eV, so levels may lie further from one edge or both than is given, and one just inside the true gap may be missed.", "The search can miss holes that are trapped on separate anions, and the hybrid was given a further start for them only where its notes say so, on one choice of atoms. So a state with several holes may lie lower than any here, by some tenths of an eV or more, which would move or add levels on the valence band's side.", "This In has no valence electron left to give once the defect's charge is 0, so at +2 the further holes are on the host's atoms."], "on DD-RSH-CAM": ["Our DFT code then relaxed the perfect cell and four of the defect's structures in DD-RSH-CAM, on the same lattice. The perfect cell's atoms moved by up to 0.01 Å, which gained 0.00 eV, and the defect's structures were given the same moves beforehand. The valence-band top and the gap of 5.89 eV are DD-RSH-CAM's by our DFT code for the crystal's own cell, whose atoms were relaxed likewise, but on a k-mesh and with its symmetry kept. That hardly changed the gap. DD-RSH-CAM's share of exact exchange falls from 100% at short range to 25% at long range, which is the inverse of the crystal's electronic permittivity, and is half way between at 0.3 Å.", "The study in r²SCAN has these doubts. A hole traps itself beside it by 0.57 eV, and in the perfect crystal by 0.56 eV, so the defect hardly binds it, and the energy and levels at a charge of +1 aren't counted. The hybrid started only from its structures, so a level beside a charge of +1 isn't settled here either.", "At a charge of +2, some of the holes are in a bond between the host's own O atoms. In DD-RSH-CAM the lowest such bond that we found in the perfect crystal, calculated likewise, has its own level (+2/0) 1.29 eV above the valence-band top. The defect's state in DD-RSH-CAM lies 0.44 eV higher than it would with such holes in such bonds far away, so they are taken as the host's, and that method counts no charge from +2 up. Whether a charge more positive than +1 is stable isn't known.", "At each structure's end our DFT code searched for a lower electronic state, with the net spin free. The atoms were held in that search, so it can miss a state that is lower only once they have moved. For the states that count it found none more than 0.03 eV lower.", "With r²SCAN, VASP also relaxed the states that are stable or nearly so in a larger supercell, of 190 atoms whose images lie 13.3 Å apart, and corrected them likewise. That changed their energies by +0.06 eV at +2, 0.00 eV at +1 and −0.03 eV at 0. DD-RSH-CAM wasn't run in that cell, and its energies at those charges are given the same changes. Any other charge takes the change of the nearest one that was repeated without a trapped carrier. Where its own hole is spread and not trapped, that state takes the change of the one without it.", "As the Fermi level rises through the gap, the defect's charge seems to go from +2 to +1, then 0. (+2/+1) isn't settled, and came out 0.77 eV above the valence-band top and 5.12 eV below the conduction-band bottom. (+1/0) isn't settled, and came out 1.37 eV above the valence-band top and 4.52 eV below the conduction-band bottom. No negative state was found to be stable in the gap.", "Counting from the valence-band top, the study from r²SCAN's energies, in HSE06's gap of 4.6 eV, has (+1/0) at 0.57 eV. That puts (+1/0) 4.07 eV below HSE06's conduction-band bottom. That study's energy at a charge of +1 isn't plain r²SCAN's, whose self-interaction tends to spread a carrier. The trapped hole's energy is taken from its orbital, as calculated in the same structure without that carrier. Not all of that study's levels are settled.", "At a charge of 0, it has 6 O at 2.05 to 2.20 Å, where Ga had 6 O at 1.93 to 2.07 Å. At a charge of +1, with one unpaired electron and 82% of the atoms' spin on one O, it has 6 O at 2.04 to 2.20 Å, where Ga had 6 O at 1.93 to 2.07 Å. At a charge of +2, it has 6 O at 1.97 to 2.28 Å, where Ga had 6 O at 1.93 to 2.07 Å, and lies 0.3 Å off the site, and one O atom has moved 1.0 Å off its site, and two O have formed a bond of 1.47 Å.", "The defect's own relaxation in DD-RSH-CAM gained 0.11 eV at +2, 0.87 eV at +1 and 0.01 eV at 0. With self-interaction taken out, the study in r²SCAN traps a hole 0.57 eV from the valence-band top, at a charge of +1. Methods can differ by half an eV or more on such a carrier, even on one structure.", "The following capture's numbers are only for information, and aren't settled, since its level isn't. At a charge of +1 the defect can capture an electron from the conduction-band bottom, which frees 4.52 eV. The atoms then move, by 3.1 amu^½ Å in mass-weighted distance, and give 1.55 eV to phonons, so the emission peaks at 2.98 eV. Of that relaxation, 0.33 eV is the correction for the cell's size, mostly for the ions' polarisation beyond it. The motion and its forces are only those within the cell. By the forces that set off that motion, the phonons' mean energy is 52 meV, and so the Huang–Rhys factor is 30. That makes the band 0.67 eV wide at half its height in the cold, and 0.76 eV at 300 K. The two states' parabolas cross 1.4 eV up, which is the classical barrier to capture without light. Any error in DD-RSH-CAM's gap passes into these energies.", "In our tests on oxides of Zn, Cd or main-group metals, DD-RSH-CAM's gap was usually wider than the measured one, in nine of them by 0.7 eV on average. So this gap may be too wide, and levels may lie nearer one edge or both than is given.", "The search can miss holes that are trapped on separate anions, and the hybrid was given a further start for them only where its notes say so, on one choice of atoms. So a state with several holes may lie lower than any here, by some tenths of an eV or more, which would move or add levels on the valence band's side.", "This In has no valence electron left to give once the defect's charge is 0, so at +2 the further holes are on the host's atoms."]}, "run_times": ["HSE06 single point, with a search for lower states, in our DFT code, 2 runs (80 atoms): 153 to 212 s each on 8 vCPUs (AMD EPYC, Intel Xeon).", "HSE06 relaxation, with a search for lower states, in our DFT code, 5 runs (80 atoms): 111 to 3,616 s each on 8 vCPUs (AMD EPYC, Intel Xeon).", "HSE06 band edges of the host in our DFT code (10 atoms): 11 s on 16 vCPUs (AMD EPYC).", "HSE06 relaxation of the host's own cell in our DFT code (10 atoms): 19 s on 8 vCPUs (AMD EPYC).", "DD-RSH-CAM single point, with a search for lower states, in our DFT code, 2 runs (80 atoms): 172 to 341 s each on 8 vCPUs (AMD EPYC).", "DD-RSH-CAM relaxation, with a search for lower states, in our DFT code, 5 runs (80 atoms): 235 to 3,640 s each on 8 vCPUs (AMD EPYC, Intel Xeon).", "DD-RSH-CAM band edges of the host in our DFT code (10 atoms): 16 s on 16 vCPUs (AMD EPYC).", "DD-RSH-CAM relaxation of the host's own cell in our DFT code (10 atoms): 51 s on 8 vCPUs (AMD EPYC).", "DD-RSH-CAM band edges of the host in our DFT code (10 atoms): 34 s on 8 vCPUs (AMD EPYC).", "HSE06 single point of a reference in our DFT code, 2 runs (1 to 4 atoms): 26 to 37 s each on 8 vCPUs (AMD EPYC).", "r²SCAN single point, with a search for lower states, in our DFT code, 3 runs (80 atoms): 33 to 110 s each on 8 vCPUs (AMD EPYC, Intel Xeon).", "r²SCAN single point of a reference in our DFT code, 2 runs (1 to 4 atoms): 4 s each on 8 vCPUs (AMD EPYC)."]}